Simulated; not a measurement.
{"formula": "Hf3PSe3", "space_group": "I4_132", "property": "Bader charges", "method": {"name": "r²SCAN, with Bader's analysis of the density", "program": "our DFT code", "known_error": "In our tests on over 100 crystals, our DFT code's and VASP's mean charges of an element differed by 0.01 e in the median, and by about 0.3 e at most, in perchlorates, where our DFT code's match a calculation with all the electrons."}, "notes": ["A Bader charge is not an oxidation state: in a salt it's usually smaller, and in an alloy it also counts how the atoms share the space.", "Our own script averages the atoms' charges, and gives any maximum of the density on a bond between two like atoms of a non-metal or metalloid to those atoms.", "The values leave out spin–orbit coupling."], "caution": "The crystal's structure or ground state is in some doubt; see the notes after the results.", "values": {"mean_charges_e": {"Hf": 1.84, "P": -2.06, "Se": -1.16}, "mean_basin_volumes_Å3": {"Hf": 13.5, "P": 22.4, "Se": 28.6}}, "structure": {"cell": {"a": 10.597}, "sites": [["Hf", "24g", 0.125, 0.1136, 0.3636], ["P", "8a", 0.125, 0.125, 0.125], ["Se", "24h", 0.125, 0.3788, 0.8712]], "relaxed_in": "r²SCAN", "starting_structure": "a calculated one from the Alexandria database"}, "ground_state": {"method": "r²SCAN", "program": "our DFT code", "energy_above_hull_meV_per_atom": 0, "magnetic_order": "none"}, "notes_on_the_results": {"notes": ["The remaining notes are on the crystal's structure and ground state.", "In r²SCAN, a gap as narrow as this crystal's is often half the real one, or less."]}, "run_times": {"this_property": ["Our DFT code, r²SCAN single point with Bader charges (28 atoms, 4×4×4 k-mesh): 2.9 min on 4 vCPUs (Intel Xeon)."]}}